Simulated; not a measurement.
{"step": "CH3NCCH2* → CH3N* + CH2C*", "face": "Ni₂Al₃(10-11)", "about": "Part of a network of reactions for the thermal atomic layer deposition of Ni2Al3 on itself. The slab was cut from the crystal at rev-vdW-DF2's lattice (a = 4.023, c = 4.895 Å), and is 8.5 Å thick, with its lowest 56% of atoms held and Al outermost. In rev-vdW-DF2 it had the lowest surface energy of 27 endings of 9 low-index faces that aren't polar, each in its smallest cell, at chemical potentials midway between those of the film's equilibria with its two neighbouring solids. In rev-vdW-DF2's tests of this slab with Cl, CO and an adatom, a finer k-mesh than the energies' moved an energy of adsorption by up to 0.01 eV (0.9%), a wider cell (where the site was the same) by 0.01 eV (0.9%), and more held layers by 0.04 eV (2.9%), where the percentages are of those energies' mean size.", "method": "Plane-wave PAW DFT in our DFT code. rev-vdW-DF2 made the structures and vibrations, from starts that learned potentials proposed, and r²SCAN+rVV10, optB88-vdW and RPBE are single points on those structures. optB88-vdW is close kin to rev-vdW-DF2, so their agreement shows little, and RPBE has no dispersion, so it binds large fragments too weakly. A star marks what is adsorbed. Each fragment is alone in its cell on a clean face, where a film that grows is crowded and rough. Energies are electronic, with no zero-point energy unless they say so. The slab is Al60Ni30, with its lowest 50 atoms held, in a cell of 1.21 nm² by 25 Å, with a dipole correction. Its k-mesh is 2×2 shifted for structures and 3×3 for energies, which are extrapolated from a Gaussian smearing of 0.2 eV. Each energy had a search for lower electronic states. rev-vdW-DF2's also tested for a magnet, and the other methods have spin only where it found one. Wavenumbers are with the slab held still, so by the reduced mass the stretch of a bond to one of its atoms is too low, by up to about half where that atom is much the lighter. Reactants and products are each at their lowest found, and apart, from runs that aren't among those timed here. Free molecules and solids were relaxed in rev-vdW-DF2 too, in cells and meshes of their own, and each method has one cutoff for them and the slab. Atoms count as bonded within 1.22 times the sum of their covalent radii plus 0.1 Å, and hollows of different stacking aren't told apart.", "search": "The learned potential PET-MAD began 18 scans and 40 guesses with the bonds half made, and refined the lowest, which it also tried at 24 other places. Another learned potential climbed from 32 copies of the lowest tops. A second search began from a low pose of CH3NCCH2* that DFT had relaxed, and DFT also tried pulling that apart. DFT tried 3 of the lowest paths, and a lower one may exist. Moves between sites and conformers are taken to be faster than the step. One calculator jumped between all these structures, which is the likely cause of any warning on its trajectory's energy.", "known_errors": ["Against 15 barriers of small molecules on Ru, Rh, Ir and NiAl, derived from measurements (three are those of functionals that match molecular beams, one of them RPBE), the mean absolute error was 0.41 eV (46% of the mean size) in rev-vdW-DF2, 0.50 (55%) in r²SCAN+rVV10, 0.35 (39%) in optB88-vdW and 0.16 (18%) in RPBE. On average rev-vdW-DF2 put the 7 from the gas 0.56 eV (77%) too low, the 5 splittings on the surface 0.29 eV (31%) too low and the 3 recombinations 0.28 eV (22%) too high. In rev-vdW-DF2, 29 differences between them of over 0.2 eV (0.87 on average) were 58% off, and 86% had the right sign. So rev-vdW-DF2 missed our pass mark (0.2 eV and 25%, with differences under 50% off and 85% right in sign). RPBE met it. Trends between faces are barely tested. No measured case had a halogen, a precursor or a large ligand, or was on Mo or a silicide.", "A random 162 steps were searched again on PET-MAD alone, about three times as hard and from another seed. In rev-vdW-DF2 its top was over 0.1 eV lower (about 14% of a typical barrier) in 24, and that much higher in 11. Only 10 of the lower ones were converged saddles that lead to the products, and those were at most 0.5 eV lower.", "As a test of the program alone, VASP made r²SCAN+rVV10 single points on the same structures for 1099 steps of smaller fragments without spin. Its barriers differed from our DFT code's by a mean 0.004 eV (0.6% of their mean size), and by at most 0.03."], "outcome": "The top is a saddle that was converged on DFT's forces, with a negative curvature along its mode. DFT relaxations from its two sides gave the structures before and after it. Those could stop at 0.05 eV/Å, so either may be a shelf and no true minimum.", "top_above_the_reactants_eV": {"rev-vdW-DF2": 1.61, "r²SCAN+rVV10": 1.6, "optB88-vdW": 1.56, "RPBE": 1.72, "range": "0.16 eV, 10% of their mean size (0.05 eV without RPBE)"}, "top_above_the_free_molecule_eV": {"rev-vdW-DF2": -1.61, "r²SCAN+rVV10": -1.8, "optB88-vdW": -1.73, "RPBE": -0.6, "range": "1.20 eV, 84% of their mean size (0.19 eV without RPBE)", "signs": "agree"}, "reaction_energy_eV": {"rev-vdW-DF2": -0.52, "r²SCAN+rVV10": -0.7, "optB88-vdW": -0.57, "RPBE": -0.41, "range": "0.29 eV, 53% of their mean size (0.18 eV without RPBE)", "signs": "agree"}, "rates": {"about": "By transition-state theory, at kT/h over the highest in free energy of the top and the two sides, with no tunnelling, diffusion or count of equivalent paths. Where two fragments meet, a constant is per site, and is to be multiplied by both coverages. The adsorbate's atoms vibrate harmonically on a rigid slab, with imaginary modes and those under 50 cm⁻¹ raised to that, which understates the entropy of what is loosely bound.", "°C": [200, 300, 400], "forward": {"rev-vdW-DF2_zero_point_change_to_the_top_eV": -0.1, "rev-vdW-DF2_prefactor_over_the_top_at_300_°C_per_s": "8.8e+12", "log10_rate_constant_per_s": {"rev-vdW-DF2": [-3.1, -0.3, 1.8], "r²SCAN+rVV10": [-3.1, -0.2, 1.8], "optB88-vdW": [-2.7, 0.1, 2.1], "RPBE": [-4.3, -1.2, 0.9], "range": [1.6, 1.3, 1.2], "range_without_RPBE": [0.4, 0.4, 0.3]}}, "backward": {"rev-vdW-DF2_zero_point_change_to_the_top_eV": -0.02, "rev-vdW-DF2_prefactor_over_the_top_at_300_°C_per_s": "6.0e+12", "log10_rate_constant_per_s": {"rev-vdW-DF2": [-9.7, -5.8, -3.0], "r²SCAN+rVV10": [-11.5, -7.3, -4.3], "optB88-vdW": [-9.8, -5.8, -3.0], "RPBE": [-9.7, -5.7, -3.0], "range": [1.8, 1.6, 1.3], "range_without_RPBE": [1.8, 1.5, 1.3]}}, "from_the_gas": {"about": "Of an ideal gas that is trapped at every collision, and then either leaves or takes this step, on 15 sites a nm².", "collisions_per_site_and_s_at_10_Pa": [11000.0, 9900.0, 9100.0], "log10_chance_per_collision": {"rev-vdW-DF2": [0.0, 0.0, 0.0], "r²SCAN+rVV10": [0.0, 0.0, 0.0], "optB88-vdW": [0.0, 0.0, 0.0], "RPBE": [-0.1, -0.5, -1.2], "range": [0.1, 0.5, 1.2], "range_without_RPBE": [0.0, 0.0, 0.0]}}}, "in_rev-vdW-DF2": {"apart": {"CH3NCCH2*": "C to 1 Al (×2); N to 1 Al", "CH3N*": "N to 3 Al", "CH2C*": "C to 4 Al; C to 1 Al"}, "along_the_path": {"before": {"eV_against_the_top_on_the_structures_mesh": -1.24, "parting_C4–N5_Å": 1.44, "bonded": "C to 1 Al; C to 2 Al; N to 2 Al"}, "top": {"eV_against_the_top_on_the_structures_mesh": 0.0, "parting_C4–N5_Å": 2.27, "bonded": "C to 1 Al; C to 3 Al; N to 2 Al"}, "after": {"eV_against_the_top_on_the_structures_mesh": -1.53, "parting_C4–N5_Å": 3.39, "bonded": "C to 1 Al; C to 4 Al; N to 2 Al"}}, "at_the_top": {"bonds_to_the_slab_Å": {"C1–Al(s)": [2.19], "C4–Al(s)": [1.99, 2.0, 2.15], "N5–Al(s)": [1.85, 1.96]}, "own_bonds_Å": {"C1–H2": 1.1, "C1–H3": 1.1, "C1–C4": 1.41, "N5–C6": 1.44, "C6–H7": 1.1, "C6–H8": 1.1, "C6–H9": 1.12}, "bader_charge_e": -3.13, "bader_charges_e": {"C1": -0.36, "H2": 0.01, "H3": 0.0, "C4": -1.52, "N5": -1.61, "C6": 0.35, "H7": -0.0, "H8": -0.01, "H9": 0.01}, "work_function_eV": {"clean": 3.87, "with_it": 3.8}, "largest_move_of_a_slab_atom_Å": 0.42, "wavenumbers_cm-1": "92i 137 168 201 210 230 306 338 436 451 562 636 788 1018 1053 1097 1104 1212 1382 1425 1432 1436 2790 2906 2911 2943 3000", "structure_Å": "C1 0.00 0.00 2.11; H2 -0.63 0.57 2.80; H3 1.03 -0.15 2.47; C4 -0.53 -0.75 1.03; N5 -0.32 -2.96 1.52; C6 -0.32 -2.97 2.96; H7 0.52 -3.56 3.35; H8 -1.26 -3.39 3.37; H9 -0.21 -1.94 3.37; Al(s) 0.53 0.65 0.08; Al(s) -2.16 -0.23 0.00; Al(s) 0.88 -2.15 0.19; Al(s) -1.62 -3.04 0.20"}}, "notes": ["No barrier was sought between the gas and its adsorbed state."], "run_times": ["a search for a fragment's poses with the learned potential PET-MAD (99 atoms): 660 s on 16 vCPUs (AMD EPYC).", "a search for a step's saddles with the learned potential PET-MAD, 2 runs (99 atoms): 545 to 1,259 s each on 16 vCPUs (AMD EPYC, Intel Xeon).", "rev-vdW-DF2 search for a saddle and its ends in our DFT code, with the learned potential PET-MAD choosing the steps, 4 runs (99 atoms): 685 to 5,618 s each on 16 vCPUs (AMD EPYC, Intel Xeon).", "rev-vdW-DF2 relaxation of a slab in our DFT code (90 atoms): 31 s on 16 vCPUs (AMD EPYC).", "rev-vdW-DF2 single point on a slab in our DFT code, with a search for lower electronic states, 3 runs (90 to 99 atoms): 43 to 650 s each on 16 vCPUs (Intel Xeon).", "r²SCAN+rVV10 single point on a slab in our DFT code, with a search for lower electronic states, 2 runs (90 to 99 atoms): 111 to 135 s each on 16 vCPUs (AMD EPYC).", "optB88-vdW single point on a slab in our DFT code, with a search for lower electronic states, 2 runs (90 to 99 atoms): 32 to 53 s each on 16 vCPUs (AMD EPYC).", "RPBE single point on a slab in our DFT code, with a search for lower electronic states, 2 runs (90 to 99 atoms): 42 to 103 s each on 16 vCPUs (AMD EPYC, Intel Xeon).", "searches for saddles and their ends with a learned potential, and not DFT (99 atoms): 30 s on one shared H100.", "rev-vdW-DF2 force constants of an adsorbate by finite differences in our DFT code, 2 runs (99 atoms): 535 to 1,088 s each on 16 vCPUs (AMD EPYC, Intel Xeon)."]}